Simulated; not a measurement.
{"formula": "LaAlTe2", "space_group": "Pm", "property": "band gap under pressure", "method": {"name": "r²SCAN+rVV10, from cells of slightly less and more volume with the shape and atoms relaxed, at 0 K", "program": "dft", "known_error": "In our tests of r²SCAN on nine mostly stiff crystals without moments, the gap's dE/d ln V was on average 1.0 eV from the measured one and its dE/dP 7 meV per GPa, though a soft crystal's error per GPa can be many times that."}, "notes": ["The slopes leave out spin–orbit coupling, which can change them.", "The remaining notes are on the crystal's structure and ground state.", "Without spin–orbit coupling, a narrow gap in r²SCAN+rVV10 of a compound of Sb, Te, Hg or Tl can be too wide as well as too narrow."], "caution": "Some of these results are doubtful; see the notes after them.", "structure": {"cell": {"a": 4.488, "b": 4.405, "c": 6.33, "beta": 110.51}, "sites": [["La", "1a", 0, 0, 0], ["Al", "1b", 0.3173, 0.5, 0.399], ["Te", "1a", 0.7184, 0, 0.4174], ["Te", "1b", 0.4232, 0.5, 0.8425]], "relaxed_in": "r²SCAN+rVV10", "starting_structure": "a calculated one from the Alexandria database"}, "values": {"gap_slope_with_pressure_meV_per_GPa": -15.7, "gap_slope_with_log_volume_eV": 0.82, "least_direct_gap_slope_with_log_volume_eV": 1.82, "hydrostatic_bulk_modulus_GPa": 52.5}, "ground_state": {"method": "r²SCAN+rVV10", "program": "dft", "energy_above_hull_meV_per_atom": 54, "band_gap_eV": 0.53, "band_gap_with_spin_orbit_eV": 0.46, "magnetic_order": "none"}, "notes_on_the_results": {"notes": ["With 2% less and more volume (steps of 0.02 in ln V), and the shape and atoms relaxed, the pressure changes by +1.10 and −1.00 GPa, which is a bulk modulus of 52.5 GPa. Each 1% of volume changes a by 0.40%, b by 0.31% and c by 0.27%, and the angles too.", "The r²SCAN+rVV10 gap changes by −16 meV when squeezed and by +17 meV when stretched, so dE/d ln V is 0.82 eV and dE/dP is −15.7 meV per GPa.", "The least direct gap changes by −37 meV when squeezed and by +36 meV when stretched, so its dE/d ln V is 1.82 eV and its dE/dP is −34.6 meV per GPa.", "A slope of under 1 eV in the volume is within the method's error, so even its sign is unsure."]}, "run_times": {"this_property": ["r²SCAN+rVV10 relaxation in a fixed cell, 7 runs (4 atoms, 350 k-points): from 7 s (1 step) to 18 s (4 steps) on 16 vCPUs (AMD EPYC), summing to 89 s.", "r²SCAN+rVV10 single point with band energies, 3 runs (4 atoms, 200 k-points, bands at 82 k-points): 13 to 15 s each on 4 vCPUs (AMD EPYC), summing to 42 s.", "Together these used 27 vCPU-minutes."]}}